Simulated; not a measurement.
{"guest": "Mg", "face": "Rh(110)", "about": "Mg in place of Rh, from the face inwards. That bears on whether it gathers at the face of a growing film of Rh, or is buried in it.", "method": "Plane-wave PAW DFT in VASP 6.6.1, with its usual datasets at 450 eV. rev-vdW-DF2 made the structures, from the proposals of the learned potential PET-MAD. RPBE, BEEF-vdW and r²SCAN+rVV10 are single points on those, with all lengths scaled to each one's own lattice. The face is an ideal one, in a small cell with no other defect, and energies are electronic unless they say otherwise. The slab is Rh48, 9.3 Å thick with its lowest 12 atoms held, in a cell of 0.61 nm² by 22.9 Å. Its k-mesh is 3×3 for structures and 4×4 shifted for energies, which are extrapolated from a Gaussian smearing of 0.2 eV, and have a dipole correction. The slab's runs have no spin, and each state was tested for a magnet from one start in rev-vdW-DF2. Against rev-vdW-DF2's, lengths are +1.2% in RPBE, +1.2% in BEEF-vdW, -0.3% in r²SCAN+rVV10. The guest is counted from solid Mg, and the atom that it replaces from solid Rh.", "search": "One Rh atom was replaced in each of 4 of its planes. At each site, PET-MAD relaxed 32 starts up to 1.5 Å off the site, and DFT the lowest one or two that stayed within 2.4 Å of it and left the other atoms on theirs. Any structure in which whole planes of the film had slid was set aside, even if lower, since these values are for the unfaulted film. The guest may be lower between the atoms, on top of the face, or where a neighbour has filled the site, none of which is sought here, and nor is any barrier.", "known_errors": ["Our check against measurements, mostly quoted ones, had only lone atoms in pure metals, with no halogen and only two on a lattice site. It added the interstitials' zero-point energies. For the deepest H's energy against the enthalpy of solution in the bulk, in 14 cases (H), rev-vdW-DF2 was off by a mean 0.11 eV (24% of their mean size), and by 21% in the changes between them, which met our mark. The first figure is 42% in RPBE, 52% in BEEF-vdW and 23% in r²SCAN+rVV10. For the face's state against the deepest, beside the enthalpy of segregation, in 15 cases (C, S, Si and H), rev-vdW-DF2 was off by a mean 0.29 eV (23% of their mean size), and by 56% in the changes between them, which missed our mark. The first figure is 25% in RPBE, 25% in BEEF-vdW and 30% in r²SCAN+rVV10. Those on a lattice site were off by 0.70 eV (50%) and 0.75 eV (79%), against measurements that we had marked beforehand as weak.", "In random samples, the differences between a case's states and tops moved by a mean 0.01 eV (1% of their mean size) and at most 0.10 eV, in 174 cases, with two more k-points each way in rev-vdW-DF2. Lone atoms' formation energies then moved by a mean 0.01 eV (1% of their mean size) and at most 0.14 eV, in 171 cases. The Bader charges' grid wasn't tested.", "Our DFT code, a second code with its own datasets, differed on the energies between states and tops by a mean 0.02 eV (1% of their mean size) and at most 0.14 eV, in 122 cases, and in r²SCAN+rVV10 by a mean 0.02 eV (1% of their mean size) and at most 0.15 eV, in 122 cases. It didn't repeat the formation energies.", "On lattice sites, a larger slab moved those differences in rev-vdW-DF2 by a mean 0.11 eV (13% of their mean size) and at most 0.53 eV, in 18 cases, and the formation energies by a mean 0.09 eV (5% of their mean size) and at most 0.59 eV, in 20 cases.", "Between the atoms, a larger slab moved those differences in rev-vdW-DF2 by a mean 0.08 eV (4% of their mean size) and at most 0.37 eV, in 9 cases, and the formation energies by a mean 0.05 eV (4% of their mean size) and at most 0.20 eV, in 9 cases.", "With three times the starts, on the same potential, 1 of 119 states and 1 of 15 tops were new or over 0.05 eV lower."], "sites": [{"site_under_the_outermost_atoms_Å": 0.0, "the_guest_lies": "in the site", "formation_energy_eV": {"rev-vdW-DF2": -1.92, "RPBE": -1.61, "BEEF-vdW": -1.71, "r²SCAN+rVV10": -1.94, "range": "0.33 eV, 18% of their mean size", "signs": "agree"}, "energy_over_that_at_5.2_Å_eV": {"rev-vdW-DF2": -1.13, "RPBE": -0.8, "BEEF-vdW": -0.82, "r²SCAN+rVV10": -1.11, "range": "0.33 eV, 34% of their mean size", "signs": "agree"}, "in_rev-vdW-DF2": {"move_off_the_site_Å": 0.3, "height_over_the_clean_face's_outermost_atoms_Å": 0.3, "nearest_neighbours_Å": {"Rh": [2.75, 2.75, 2.76, 2.76, 2.76, 2.76, 2.88]}, "bader_charge_e": 1.4, "largest_move_of_a_film_atom_Å": 0.04, "it_and_its_neighbours_Å": "Mg 0.00 0.00 0.30; Rh -0.91 2.57 -0.01; Rh 0.91 -2.57 -0.01; Rh -1.34 -1.89 -1.20; Rh 1.34 1.89 -1.20; Rh -2.23 0.63 -1.21; Rh 2.23 -0.63 -1.21; Rh 0.00 0.00 -2.58"}}, {"site_under_the_outermost_atoms_Å": 1.2, "the_guest_lies": "in the site", "formation_energy_eV": {"rev-vdW-DF2": -1.02, "RPBE": -0.98, "BEEF-vdW": -1.09, "r²SCAN+rVV10": -1.07, "range": "0.11 eV, 11% of their mean size", "signs": "agree"}, "energy_over_that_at_5.2_Å_eV": {"rev-vdW-DF2": -0.23, "RPBE": -0.17, "BEEF-vdW": -0.2, "r²SCAN+rVV10": -0.24, "range": "0.07 eV, 33% of their mean size", "signs": "agree"}, "in_rev-vdW-DF2": {"move_off_the_site_Å": 0.08, "height_over_the_clean_face's_outermost_atoms_Å": -1.12, "nearest_neighbours_Å": {"Rh": [2.64, 2.64, 2.65, 2.65, 2.7, 2.7, 2.76, 2.76, 2.76, 2.76, 2.82]}, "bader_charge_e": 1.51, "largest_move_of_a_film_atom_Å": 0.07, "it_and_its_neighbours_Å": "Mg 0.00 0.00 -1.12; Rh -1.39 -1.92 0.03; Rh 1.39 1.92 0.03; Rh 2.30 -0.62 0.03; Rh -2.30 0.62 0.03; Rh 0.90 -2.55 -1.17; Rh -0.90 2.55 -1.17; Rh 1.35 1.91 -2.58; Rh -1.35 -1.91 -2.58; Rh 2.25 -0.64 -2.58; Rh -2.25 0.64 -2.58; Rh 0.00 0.00 -3.94"}}, {"site_under_the_outermost_atoms_Å": 4.0, "the_guest_lies": "in the site", "formation_energy_eV": {"rev-vdW-DF2": -0.85, "RPBE": -0.87, "BEEF-vdW": -0.94, "r²SCAN+rVV10": -0.89, "range": "0.09 eV, 10% of their mean size", "signs": "agree"}, "energy_over_that_at_5.2_Å_eV": {"rev-vdW-DF2": -0.06, "RPBE": -0.06, "BEEF-vdW": -0.06, "r²SCAN+rVV10": -0.06, "range": "0.00 eV, of values near zero", "signs": "agree"}, "in_rev-vdW-DF2": {"move_off_the_site_Å": 0.07, "height_over_the_clean_face's_outermost_atoms_Å": -3.88, "nearest_neighbours_Å": {"Rh": [2.69, 2.69, 2.69, 2.69, 2.69, 2.69, 2.7, 2.7, 2.7, 2.7, 2.72, 2.77]}, "bader_charge_e": 1.52, "largest_move_of_a_film_atom_Å": 0.04, "it_and_its_neighbours_Å": "Mg 0.00 0.00 -3.88; Rh 1.36 1.92 -2.57; Rh -1.36 -1.92 -2.57; Rh 1.34 1.90 -5.23; Rh -1.34 -1.90 -5.23; Rh 0.90 -2.54 -3.95; Rh -0.90 2.54 -3.95; Rh 2.25 -0.63 -5.23; Rh -2.25 0.63 -5.23; Rh 2.27 -0.64 -2.57; Rh -2.27 0.64 -2.57; Rh 0.00 0.00 -1.16; Rh 0.00 0.00 -6.65"}}, {"site_under_the_outermost_atoms_Å": 5.2, "the_guest_lies": "in the site", "formation_energy_eV": {"rev-vdW-DF2": -0.79, "RPBE": -0.81, "BEEF-vdW": -0.89, "r²SCAN+rVV10": -0.83, "range": "0.10 eV, 12% of their mean size", "signs": "agree"}, "in_rev-vdW-DF2": {"move_off_the_site_Å": 0.04, "height_over_the_clean_face's_outermost_atoms_Å": -5.27, "nearest_neighbours_Å": {"Rh": [2.65, 2.68, 2.68, 2.69, 2.69, 2.69, 2.69, 2.71, 2.71, 2.72, 2.72, 2.73]}, "bader_charge_e": 1.52, "largest_move_of_a_film_atom_Å": 0.05, "it_and_its_neighbours_Å": "Mg 0.00 0.00 -5.27; Rh 0.00 0.00 -7.92; Rh -1.34 -1.90 -3.94; Rh 1.34 1.90 -3.94; Rh 2.24 -0.63 -3.93; Rh -2.24 0.63 -3.93; Rh 0.90 -2.54 -5.23; Rh -0.90 2.54 -5.23; Rh 1.35 1.92 -6.63; Rh -1.35 -1.92 -6.63; Rh 2.26 -0.64 -6.63; Rh -2.26 0.64 -6.63; Rh 0.00 0.00 -2.54"}}], "run_times": ["rev-vdW-DF2 single points on a crystal at several volumes in VASP, 2 runs (1 to 2 atoms): 361 to 495 s each on 16 vCPUs (AMD EPYC).", "RPBE single points on a crystal at several volumes in VASP, 2 runs (1 to 2 atoms): 28 to 32 s each on 16 vCPUs (AMD EPYC, Intel Xeon).", "BEEF-vdW single points on a crystal at several volumes in VASP, 2 runs (1 to 2 atoms): 242 to 449 s each on 16 vCPUs (AMD EPYC, Intel Xeon).", "r²SCAN+rVV10 single points on a crystal at several volumes in VASP, 2 runs (1 to 2 atoms): 82 to 168 s each on 16 vCPUs (AMD EPYC).", "a search with the learned potential PET-MAD, 5 runs (48 atoms): 43 to 74 s each on 16 vCPUs (AMD EPYC, Intel Xeon).", "rev-vdW-DF2 relaxation of a slab in VASP, with the learned potential PET-MAD choosing the steps, 6 runs (48 atoms): 531 to 1,154 s each on 16 vCPUs (AMD EPYC, Intel Xeon).", "rev-vdW-DF2 single point on a slab in VASP, with Bader's charges by critic2, 5 runs (48 atoms): 691 to 1,046 s each on 16 vCPUs (AMD EPYC, Intel Xeon).", "RPBE, BEEF-vdW and r²SCAN+rVV10 single points on a slab in VASP, 5 runs (48 atoms): 1,880 to 4,768 s each on 16 vCPUs (AMD EPYC, Intel Xeon).", "rev-vdW-DF2 test for spin in VASP, 5 runs (48 atoms): 1,822 to 9,391 s each on 16 vCPUs (AMD EPYC, Intel Xeon)."]}